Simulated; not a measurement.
{"material": "amorphous Zn₆₇Ga₂₅In₈ oxide", "nominal_atomic_percent": {"Ga": 11.55, "In": 3.7, "O": 53.81, "Zn": 30.95}, "how_its_cells_were_made": "The learned potential PET-MAD-S 1.6 cooled 6 melts of about 102 atoms (starting temperature 2600 to 3500 K) at 57 to 78 K/ps, with its pressure corrected to DFT's, to 45% of their starting temperature, and then to 300 K in a few ps. VASP, in r²SCAN+rVV10 without spin, then relaxed each glass's atoms and volume at 0 K. Springs kept the hot anions from pairing. So fast a quench leaves more disorder than a real glass has, and the composition may really crystallise or unmix.", "cell": "Number 3 of 6. One cell's values scatter about the glass's.", "atoms_in_the_cell": {"Ga": 12, "In": 4, "O": 56, "Zn": 32}, "structure": {"method": "A learned potential's quench, last relaxed in r²SCAN+rVV10 by our DFT code.", "cubic_cell_side_angstrom": 10.766, "positions_angstrom": {"Ga": [[8.27, 5.94, 2.25], [3.82, 8.89, 7.39], [8.03, 6.24, 9.82], [6.74, 7.94, 4.19], [1.61, 7.05, 3.75], [8.2, 0.46, 0.23], [10.7, 8.07, 8.53], [6.92, 4.23, 7.86], [8.81, 2.33, 5.64], [1.37, 5.75, 6.5], [3.69, 3.95, 8.2], [1.01, 2.69, 6.6]], "In": [[9.08, 10.0, 6.09], [4.17, 2.09, 2.46], [9.83, 3.39, 10.33], [6.29, 0.6, 7.74]], "O": [[0.44, 1.95, 9.78], [7.37, 3.47, 5.89], [2.05, 4.05, 7.39], [5.39, 3.08, 0.92], [5.06, 9.52, 1.63], [5.07, 1.32, 6.08], [10.71, 10.22, 4.65], [0.54, 6.32, 8.09], [10.5, 3.83, 1.46], [6.14, 1.37, 2.93], [9.16, 5.77, 3.88], [6.42, 5.26, 9.47], [4.87, 6.1, 1.44], [2.79, 0.1, 10.5], [5.17, 7.57, 7.36], [1.4, 5.25, 3.32], [7.4, 9.6, 7.49], [8.91, 7.47, 8.62], [7.69, 5.77, 6.92], [1.68, 6.13, 0.52], [4.52, 10.31, 8.36], [0.41, 0.66, 2.08], [9.14, 10.59, 9.61], [7.82, 0.77, 5.69], [0.06, 7.91, 2.72], [10.65, 9.58, 7.43], [3.01, 7.88, 3.0], [3.91, 8.1, 10.4], [8.43, 2.22, 0.75], [3.15, 9.46, 5.76], [2.9, 5.87, 5.47], [10.07, 1.96, 6.95], [5.1, 4.39, 7.03], [8.87, 4.6, 9.02], [1.95, 1.11, 7.14], [9.05, 6.16, 0.63], [0.74, 7.37, 5.4], [6.44, 0.3, 10.27], [1.59, 2.61, 4.83], [7.13, 4.58, 2.74], [2.47, 2.76, 1.55], [6.82, 7.77, 10.17], [4.1, 2.44, 9.08], [5.82, 9.49, 4.21], [9.48, 2.7, 3.99], [0.41, 8.43, 10.26], [3.23, 0.57, 3.67], [4.48, 3.69, 3.91], [5.95, 6.33, 4.67], [3.73, 5.38, 9.37], [10.71, 4.59, 6.02], [7.34, 7.55, 2.5], [8.47, 10.33, 1.84], [2.3, 8.22, 8.21], [8.25, 8.2, 5.28], [6.95, 2.46, 8.48]], "Zn": [[10.23, 9.8, 2.63], [5.43, 3.14, 5.53], [3.22, 7.17, 1.22], [1.53, 1.36, 0.56], [3.93, 9.51, 3.41], [6.64, 10.27, 2.33], [4.95, 4.74, 0.07], [7.63, 5.16, 4.97], [5.12, 6.95, 9.26], [4.7, 10.03, 10.52], [3.24, 0.7, 5.71], [2.67, 4.18, 4.42], [9.59, 5.38, 7.41], [2.18, 9.12, 10.03], [9.89, 2.11, 2.23], [2.12, 6.46, 9.38], [10.54, 4.33, 4.0], [1.58, 4.43, 1.46], [7.06, 2.85, 2.01], [9.81, 7.49, 4.4], [7.93, 9.13, 9.35], [1.24, 0.99, 3.8], [5.91, 7.8, 1.14], [0.0, 7.14, 0.89], [5.31, 5.26, 3.08], [2.98, 0.94, 8.73], [7.25, 7.66, 7.12], [6.19, 0.56, 4.69], [10.5, 0.68, 8.49], [5.79, 2.19, 10.05], [4.66, 6.14, 6.14], [1.23, 9.3, 5.94]]}}, "density": {"method": "The volume that VASP's r²SCAN+rVV10 gave after the learned potential's quench.", "known_error": "It was 4% from the measured density (root mean square) in 45 oxide glasses and dense films.", "g_per_cm3": 5.7}, "thermal_conductivity": {"method": "Calculated by the harmonic theory of Allen and Feldman, in r²SCAN+rVV10 without spin, by our plane-wave PAW DFT code. That relaxed the cell's atoms again at its volume, to 0.003 eV/Å, and found its force constants by perturbation theory, at 500 eV and Γ. They were interpolated to 4×4×4 wavevectors, with the long-ranged forces of the Born charges. A mode's diffusivity sums its couplings to the others by the heat flux, and we gave that sum's delta function a Gaussian's standard deviation of 0.93 meV, which is four spacings of the lower half of the modes. The modes have Bose–Einstein statistics, and the structure is frozen at every temperature. Anharmonicity, the long free paths of sound waves, any electrons' heat and a film's interfaces are left out.", "known_error": "It usually reads low, and it failed its check on films. For about 55 bulk oxide glasses at room temperature, it gave a median 0.8 of the measured value, and 0.65 to 1.1 for eight in ten. About a quarter of those were measured as diffusivities, which we multiplied by our own heat capacities. For 19 oxide and nitride films the median was 0.8 too, but that range was 0.5 to 1.6, and it predicted the changes between one laboratory's films no better than assuming none. In–Zn and In–Ga–Zn oxides read 0.45 to 0.75, and no oxide of Hf or Zr could be checked. Other temperatures are nearly unchecked, and the cold values can be much lower still, as Si₃N₄'s was at 100 K.", "at_300_k_w_per_m_k": 0.811, "along_x_y_and_z_at_300_k_w_per_m_k": [0.833, 0.829, 0.771], "by_temperature_w_per_m_k": {"100 K": 0.491, "150 K": 0.625, "200 K": 0.712, "250 K": 0.771, "300 K": 0.811, "400 K": 0.859, "500 K": 0.885, "600 K": 0.9}}, "dielectric_response": {"method": "Perturbation theory in r²SCAN+rVV10 by our DFT code, on a shifted 2×2×2 mesh, with the ions' part from the harmonic modes at Γ. One soft mode can dominate that part in a cell.", "known_error": "These weren't themselves checked against measurements. In 356 oxide cells both constants were a median 2% above those of a method in VASP, whose static constant erred by about 25% against measured oxides. That one was 1.6 to 1.8 times too high for five of nine films with much La or Zr, and only 0.4 to 0.6 of the four highest measured constants, those of Nb₂O₅, SrTa₂O₆, LaLuO₃ and a bismuth borate.", "electronic_dielectric_constant": 4.13, "static_dielectric_constant": 15.5, "mean_born_charges_e": {"Ga": 2.9, "In": 3.14, "O": -2.06, "Zn": 2.12}}, "run_times": ["r²SCAN+rVV10 relaxation, perturbation theory with a field and Allen–Feldman sums in our DFT code (104 atoms): 721 s on 16 vCPUs (AMD EPYC)."]}